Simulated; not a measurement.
{"formula": "YCoAl", "space_group": "P-62m", "property": "relaxed structure and formation energy", "method": {"name": "r²SCAN", "program": "dft", "known_error": "On magnetic metals in our tests, it missed measured formation enthalpies by 0.08 eV per atom and volumes by 2% on average. Its competing phases and elements may have used any of our builds. Put on one zero, their energies agreed within 0.13 meV per atom in nine of ten, but about one magnetic run in fifty ended in another state."}, "notes": ["A learned potential took the relaxation's first steps, and DFT finished it. No distortion of lower symmetry was looked for, except any that an order of spins or orbitals brings, so the crystal may be unstable against one.", "The hull is built from a list of measured and predicted phases of these elements, in the same method. Most of those were relaxed by a learned potential and then loosely by DFT, which in a few left the potential's cell as it was.", "In our tests the cohesive energies of 22 transition metals missed by 0.4 eV per atom on average, and a compound carries its elements' errors in proportion.", "The states at the Fermi level are averaged over about 0.1 eV.", "A label such as Co1 counts that element's sites, in the structure's order.", "The formation energy is relative to hcp Y (ferromagnetic in r²SCAN, unlike the real metal; the moments lower that metal by about 40 meV per Y atom), ferromagnetic fcc Co (lower in r²SCAN than its usual form) and fcc Al.", "r²SCAN puts the magnetic metals Cr, Fe and Co too low in energy beside many of their compounds, so one that has been made can seem unstable, most of all where that element is among its competing phases. In our tests, the formation energies of CoSb, Co₂P, Zr₂Co, HfCo₂, FeGe, FeSi and Cr₃Si lay about 0.1 to 0.2 eV per atom above measured ones, but those of Pt's alloys with Cr or Fe (CrPt₃, FePt, FePt₃ and Fe₃Pt) lay about as far below.", "r²SCAN can give a metal moments that are too large, or that the real one lacks, and can choose the wrong order."], "caution": "Some of these results are doubtful; see the notes after them.", "values": {"formation_energy_eV_per_atom": -0.333, "energy_above_hull_meV_per_atom": 53, "cohesive_energy_eV_per_atom": 4.48, "band_gap_eV": 0.0, "states_at_fermi_level_per_eV_per_atom": 0.62, "unenhanced_sommerfeld_coefficient_mJ_per_K2_per_mol_of_atoms": 1.47, "density_g_per_cm3": 5.34, "volume_Å3_per_atom": 18.13, "magnetic_order": "antiferromagnetic", "kind_of_order_is_decided_in_this_method": true, "net_moment_μB_per_formula_unit": 0.0, "dimensions_of_bonding": 3, "is_polar": false, "nearest_neighbours_Å": {"Co–Al": 2.52, "Y–Co": 2.86}, "neighbours": {"Y": "5 Co (4 at 2.86 and 1 at 2.89 Å), 6 Al (2 at 3.14 and 4 at 3.17 Å) and 4 Y at 3.64 Å", "Co1": "6 Al at 2.52 Å and 3 Y at 2.89 Å", "Co2": "3 Al at 2.75 Å and 6 Y at 2.86 Å", "Al": "4 Co (2 at 2.52 and 2 at 2.75 Å), 2 Al at 2.81 Å and 6 Y (2 at 3.14 and 4 at 3.17 Å)"}, "shortest_distances_of_other_pairs_Å": {"Co–Co": 3.86}, "lowest_mixture_of_other_formulas": [{"formula": "Y7Co6Al7", "space_group": "P4/mbm", "share_of_atoms": 0.904, "formation_energy_eV_per_atom": -0.397, "structure_is_by_analogy": true}, {"formula": "Y3Co8", "space_group": "Im-3m", "share_of_atoms": 0.062, "formation_energy_eV_per_atom": -0.14, "structure_is_by_analogy": true}, {"formula": "CoAl", "space_group": "Pm-3m", "share_of_atoms": 0.034, "formation_energy_eV_per_atom": -0.537, "structure_is_from": "the Materials Project"}], "energy_above_that_mixture_meV_per_atom": 53}, "structure": {"cell": {"a": 6.982, "c": 3.864}, "sites": [["Y", "3f", 0.4136, 0, 0], ["Co", "1a", 0, 0, 0], ["Co", "2d", "1/3", "2/3", 0.5], ["Al", "3g", 0.7678, 0, 0.5]], "relaxed_in": "r²SCAN", "before_relaxation": {"source": "a calculated one from the Alexandria database", "space_group": "P-62m", "cell": {"a": 6.912, "c": 3.901}, "sites": [["Y", "3f", 0.4154, 0, 0], ["Co", "1a", 0, 0, 0], ["Co", "2d", "1/3", "2/3", 0.5], ["Al", "3g", 0.7639, 0, 0.5]]}}, "notes_on_the_results": {"notes": ["Another structure of this formula, one built by analogy with a form of YCoGa, in space group Pnma, lies 48 meV per atom below the crystal. That structure has a formation energy of −0.380 eV per atom and 18.4 Å³ per atom, and is listed with 12 atoms in its primitive cell. On its own mesh of k-points, that structure's gap is zero in r²SCAN.", "The relaxed crystal is itself among the listed phases, one built by analogy with a form of YNiAl.", "In its magnetic order, a distortion strains the crystal by up to 0.7% and shifts atoms by up to 0.02 Å, which is averaged out in the structure that is given."]}, "run_times": {"relaxation_and_ground_state": ["The learned potential PET-OMat, first guess at the structure, which DFT may not use (9 atoms): 11 s on 4 vCPUs (Intel Xeon).", "r²SCAN single point, 4 runs (9 atoms, spin-polarised): from 28 s (96 k-points) to 84 s (250 k-points, light settings) on 4 vCPUs, summing to 3.8 min.", "r²SCAN relaxation, 2 runs (spin-polarised, 8 steps): 21 s (9 atoms, 360 k-points) and 37 s (18 atoms, 112 k-points) on 16 vCPUs (AMD EPYC).", "r²SCAN single point, 10 runs (9 atoms): from 9 s (225 k-points, light settings) to 46 s (768 k-points, spin-polarised) on 4 vCPUs, summing to 3.5 min.", "r²SCAN single point, 11 runs (18 atoms, spin-polarised): from 7 s (5×5×5 k-mesh, light settings) to 61 s (384 k-points) on 16 vCPUs (AMD EPYC), summing to 3.3 min.", "r²SCAN single point with band energies (18 atoms, 384 k-points, bands at 147 k-points, spin-polarised): 2.7 min on 16 vCPUs (Intel Xeon).", "Together these used 2.3 vCPU-hours."]}}